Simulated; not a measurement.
{"formula": "Pd2Cu2Ag2Au", "space_group": "C2/m", "property": "relaxed structure and formation energy", "method": {"name": "r²SCAN", "program": "dft", "known_error": "On alloys and other crystals with few anions or none in our tests, it missed measured formation enthalpies by 0.05 eV per atom and volumes by 1.5% on average. Its competing phases and elements may have used any of our builds. Put on one zero, their energies agreed within 0.13 meV per atom in nine of ten, but about one magnetic run in fifty ended in another state."}, "notes": ["A learned potential took the relaxation's first steps, and DFT finished it. No distortion of lower symmetry was looked for, except any that an order of spins or orbitals brings, so the crystal may be unstable against one.", "The values with spin–orbit coupling rest on a further run, with no atom moved. All the others leave it out.", "The hull is built from a list of measured and predicted phases of these elements, in the same method. Most of those were relaxed by a learned potential and then loosely by DFT, which in a few left the potential's cell as it was.", "In our tests the cohesive energies of 22 transition metals missed by 0.4 eV per atom on average, and a compound carries its elements' errors in proportion.", "The states at the Fermi level are averaged over about 0.1 eV.", "The formation energy is relative to fcc Pd (ferromagnetic in r²SCAN, unlike the real metal; the moments lower that metal by about 10 meV per Pd atom), fcc Cu, fcc Ag and fcc Au.", "Our list of phases has no other structure of this formula, so none was compared."], "structure": {"cell": {"a": 8.619, "b": 3.964, "c": 6.255, "beta": 100.22}, "sites": [["Pd", "4i", 0.1441, 0, 0.4284], ["Cu", "4i", 0.2866, 0, 0.8504], ["Ag", "4i", 0.4221, 0, 0.2775], ["Au", "2a", 0, 0, 0]], "relaxed_in": "r²SCAN", "before_relaxation": {"source": "a calculated one from the Alexandria database", "space_group": "C2/m", "cell": {"a": 8.724, "b": 4.027, "c": 6.328, "beta": 100.26}, "sites": [["Pd", "4i", 0.1444, 0, 0.4291], ["Cu", "4i", 0.2864, 0, 0.8495], ["Ag", "4i", 0.4227, 0, 0.2776], ["Au", "2a", 0, 0, 0]]}}, "values": {"formation_energy_eV_per_atom": -0.045, "energy_above_hull_meV_per_atom": 70, "cohesive_energy_eV_per_atom": 3.64, "band_gap_eV": 0.0, "states_at_fermi_level_per_eV_per_atom": 0.28, "unenhanced_sommerfeld_coefficient_mJ_per_K2_per_mol_of_atoms": 0.66, "density_g_per_cm3": 11.89, "volume_Å3_per_atom": 15.02, "magnetic_order": "none", "formation_energy_with_spin_orbit_eV_per_atom": -0.048, "band_gap_with_spin_orbit_eV": 0.0, "states_at_fermi_level_with_spin_orbit_per_eV_per_atom": 0.28, "dimensions_of_bonding": 3, "is_polar": false, "nearest_neighbours_Å": {"Cu–Ag": 2.7, "Pd–Cu": 2.71, "Pd–Au": 2.75}, "neighbours": {"Pd": "3 Cu (1 at 2.71 and 2 at 2.77 Å), 5 Ag (1 at 2.73, 2 at 2.80 and 2 at 2.83 Å), 3 Pd (2 at 2.74 and 1 at 2.79 Å) and 1 Au at 2.75 Å [cuboctahedron]", "Cu": "4 Ag (2 at 2.70, 1 at 2.72 and 1 at 2.77 Å), 3 Pd (1 at 2.71 and 2 at 2.77 Å), 3 Au (2 at 2.75 and 1 at 2.79 Å) and 2 Cu at 2.87 Å [cuboctahedron]", "Ag": "4 Cu (2 at 2.70, 1 at 2.72 and 1 at 2.77 Å), 5 Pd (1 at 2.73, 2 at 2.80 and 2 at 2.83 Å), 2 Au at 2.79 Å and 1 Ag at 2.87 Å [cuboctahedron]", "Au": "2 Pd at 2.75 Å, 6 Cu (4 at 2.75 and 2 at 2.79 Å) and 4 Ag at 2.79 Å [cuboctahedron]"}, "shortest_distances_of_other_pairs_Å": {"Au–Au": 3.96}, "lowest_mixture_of_other_formulas": [{"formula": "PdCu2Au", "space_group": "I4/mmm", "share_of_atoms": 0.343, "formation_energy_eV_per_atom": -0.14, "structure_is_from": "OQMD"}, {"formula": "PdAg3", "space_group": "P4/mmm", "share_of_atoms": 0.229, "formation_energy_eV_per_atom": -0.075, "structure_is_by_analogy": true}, {"formula": "PdAg2Au", "space_group": "P4/mmm", "share_of_atoms": 0.229, "formation_energy_eV_per_atom": -0.116, "structure_is_from": "Alexandria"}, {"formula": "Pd3Cu4", "space_group": "R-3", "share_of_atoms": 0.2, "formation_energy_eV_per_atom": -0.121, "structure_is_from": "Alexandria"}], "energy_above_that_mixture_meV_per_atom": 70}, "notes_on_the_results": {"notes": ["No lower state came from starting with parallel spins."]}, "run_times": {"relaxation_and_ground_state": ["The learned potential PET-MAD, first guess at the structure, which DFT may not use (7 atoms): 10 s on 4 vCPUs (AMD EPYC).", "r²SCAN single point, 4 runs (7 atoms): from 12 s to 22 s (both of those: 300 k-points, spin-polarised, light settings) on 4 vCPUs, summing to 65 s.", "r²SCAN single point (7 atoms, 864 k-points): 9 s on 16 vCPUs (AMD EPYC).", "r²SCAN relaxation, 2 runs (7 atoms): 10 s (400 k-points, 6 steps) and 13 s (864 k-points, 5 steps) on 16 vCPUs (AMD EPYC).", "r²SCAN single point with band energies (7 atoms, 480 k-points, bands at 593 k-points): 10 s on 16 vCPUs (AMD EPYC).", "r²SCAN single point with density of states (7 atoms, 240 k-points, 1,920-point k-mesh for the density of states): 6 s on 16 vCPUs (AMD EPYC).", "r²SCAN+SOC single point with density of states (7 atoms, 240 k-points, 1,920-point k-mesh for the density of states): 31 s on 16 vCPUs (AMD EPYC).", "Together these used 26 vCPU-minutes."]}}